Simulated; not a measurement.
{"formula": "MnPSe3", "space_group": "R-3", "property": "magnetic ordering temperature, exchange couplings and magnons", "method": {"name": "r²SCAN linear response, with a classical Monte Carlo", "program": "The DFT code and UppASD 6.0.2"}, "notes": ["The spins are turned slightly, with all the electrons free to relax, and the energy is mapped on E = −Σ J e·e over pairs of unit vectors, so a positive J favours parallel spins.", "The magnons are from linear spin-wave theory without anisotropy.", "The Curie–Weiss temperature is much rougher than an ordering temperature, and can have the wrong sign where couplings compete.", "A coupling's neighbours are the number of such pairs that an atom of its first site has, on average.", "With the same couplings, quantum spins S would have mean-field and Curie–Weiss temperatures (S + 1)/S times as large as these classical ones.", "The remaining notes are on the crystal's structure and ground state.", "Without a U, the gap in r²SCAN+rVV10 of a compound with moments on an open d shell can be several times too narrow.", "r²SCAN+rVV10 can choose the wrong magnetic order, or give one to a crystal that really has none."], "caution": "Some of these results are doubtful; see the notes after them.", "structure": {"cell": {"a": 6.354, "c": 20.072}, "sites": [["Mn", "6c", 0, 0, 0.1675], ["P", "6c", 0, 0, 0.4446], ["Se", "18f", -0.0009, 0.3351, 0.2512]], "relaxed_in": "r²SCAN+rVV10", "starting_structure": "a calculated one from the Materials Project"}, "values": {"neel_temperature_K": 90, "mean_field_temperature_K": 144, "curie_weiss_temperature_K": -175, "model_keeps_the_order": true, "magnon_bandwidth_meV": 15, "fastest_magnon_speed_km_per_s": 9.0, "slowest_magnon_speed_km_per_s": 1.8, "mean_spins_with_what_they_induce_μB": {"Mn": 4.94}, "chief_couplings": [{"pair": "Mn–Mn", "distance_Å": 3.67, "neighbours": 3, "spins": "opposed", "J_meV": -8.1}, {"pair": "Mn–Mn", "distance_Å": 6.35, "neighbours": 6, "spins": "parallel", "J_meV": -0.46}, {"pair": "Mn–Mn", "distance_Å": 7.34, "neighbours": 3, "spins": "opposed", "J_meV": -5.2}, {"pair": "Mn–Mn", "distance_Å": 7.63, "neighbours": 6, "spins": "parallel", "J_meV": -0.17}]}, "measured": ["Measured: Curie-Weiss temperature -146 K (fitted from 280 to 400 K, from the magnetic susceptibility, on a powder).", "Measured: Curie-Weiss temperature -201 K.", "Measured: Néel temperature 74 K (by neutron scattering).", "Measured: Néel temperature 74 K.", "Measured: highest magnon energy 8.5 meV (at 15 K, by inelastic neutron scattering, on a powder)."], "ground_state": {"method": "r²SCAN+rVV10", "program": "dft", "energy_above_hull_meV_per_atom": 0, "magnetic_order": "antiferromagnetic"}, "notes_on_the_results": {"notes": ["In this calculation it is an insulator.", "All of one atom's couplings add up to: Mn +37.1 meV. In such a sum each counts as positive where it favours this order. The model fades them out between 7 and 14 Å, and each sum is of the faded ones, though the chief couplings are given whole. In the model, parallel spins lie 41 meV per spin above this order, with the structure held.", "In the model this order is stable against every small turn, so no spiral, canting or other order lies lower.", "In one direction its order has next to no stiffness, since its layers or chains are hardly coupled or since couplings cancel, and a lone layer or chain of such spins never quite orders. So the Monte Carlo's figure is only an estimate: the temperature at which the order spreads across the finite sample that was simulated, or across one of its layers. Whether and where the real crystal orders would depend on its anisotropy and on quantum fluctuations, which are left out.", "The response is on a k-mesh of 98 points, with a smearing of 0.05 eV.", "For Cr, Mn, Fe and Ni, r²SCAN's couplings are usually too strong (judging by Alaei et al., arXiv:2504.15764). Classical spins order too low, which partly hides that in the temperature."]}, "run_times": {"this_property": ["r²SCAN single point (10 atoms, 81 k-points, spin-polarised, light settings): 14 s on 4 vCPUs (AMD EPYC).", "r²SCAN single point with exchange couplings (10 atoms, 98 k-points, spin-polarised): 4.7 min on 16 vCPUs (Intel Xeon).", "UppASD, classical Heisenberg Monte Carlo temperature scan with the model's ground state and spin waves (2 spins and 95 couplings per cell, supercells of some thousands of spins): 1.7 min on 2 vCPUs (AMD EPYC).", "Together these used 79 vCPU-minutes."]}}